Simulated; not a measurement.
{"formula": "Li2BaGeS4", "space_group": "I-42m", "property": "spin–orbit splittings at the band edges", "method": {"name": "r²SCAN with spin–orbit coupling", "program": "dft", "known_error": "In our tests on 11 semiconductors with no atom heavier than tellurium, r²SCAN's split-off energies were typically 5% under the measured ones (in Carrier and Wei, arXiv:cond-mat/0403409), while its gaps are usually too narrow, and its spin splittings have had only one test against measurement (Sakano et al., arXiv:1205.3005)."}, "notes": ["The bands, and so the gap, were made self-consistent with spin–orbit coupling, with no atom moved.", "Coordinates of k are in the reciprocal axes of the conventional cell.", "The remaining notes are on the crystal's structure and ground state.", "The gap in r²SCAN is typically 20 to 30% too narrow, by our tests."], "values": {"r²SCAN_gap_without_the_coupling_eV": 2.58, "r²SCAN_gap_with_the_coupling_eV": 2.58, "valence_top_at": "zone-boundary point k = (0, 0, 1)", "conduction_bottom_at": "zone-boundary point k = (0, 0, 1)", "valence_spin_splitting_meV": 0, "valence_spin_splitting_coefficient_α_eV_Å": "under 0.05", "conduction_spin_splitting_meV": 0, "conduction_spin_splitting_coefficient_α_eV_Å": "under 0.05"}, "measured": ["Measured: band gap 3.66 eV (powder)."], "structure": {"cell": {"a": 6.667, "c": 8.141}, "sites": [["Li", "4d", 0, 0.5, 0.25], ["Ba", "2a", 0, 0, 0], ["Ge", "2b", 0, 0, 0.5], ["S", "8i", 0.1916, 0.1916, 0.3415]], "relaxed_in": "r²SCAN", "starting_structure": "a calculated one, made by putting other elements into a structure from the Materials Project or the Crystallography Open Database and relaxing it with the learned potential PET-OMat"}, "ground_state": {"method": "r²SCAN", "program": "dft", "energy_above_hull_meV_per_atom": 0, "magnetic_order": "none"}, "notes_on_the_results": {"notes": ["Without the coupling, neither edge is a threefold level that lies clear of the other bands, so no split-off energy is given.", "Spins at the valence edge: the band's two branches lie within 1 meV of each other. Near the zone-boundary point k = (0, 0, 1) they have no splitting that is linear in k, or one with a coefficient under 0.05 eV Å. The fit gives about 0.033, which is too small to be resolved here.", "Spins at the conduction edge: the band's two branches lie within 1 meV of each other. Near the zone-boundary point k = (0, 0, 1) they have no splitting that is linear in k, or one with a coefficient under 0.05 eV Å. The fit gives about 0.010, which is too small to be resolved here."]}, "run_times": {"this_property": ["r²SCAN+SOC single point with band energies (8 atoms, 75 k-points, with a search for the band edges over many further k-points): 13 s on 16 vCPUs (AMD EPYC)."]}}